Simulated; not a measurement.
{"formula": "Sr2Mn(PO4)(P2O7)", "space_group": "P2_1/c", "property": "refractive index and optical absorption", "method": {"name": "r²SCAN+U by independent particles, moved to HSE06's gap, without excitons, local fields, phonons or spin–orbit coupling", "program": "dft", "known_error": "We have no test on magnets, and in our tests on 54 other crystals with direct gaps over 1.2 eV, it missed the refractive index measured below the gap by 3% on average."}, "notes": ["The onsets share the error of HSE06's gap. In our tests on 44 magnetic insulators of 3d metals, HSE06 missed the measured gap, mostly an edge of absorption, by 0.7 eV on average, and was usually too wide.", "Coordinates of k are in the reciprocal axes of the conventional cell.", "The remaining notes are on the crystal's structure and ground state.", "In our tests on oxides, the gap in r²SCAN with a U missed measured ones by 0.5 eV on average, and was about as often too wide as too narrow.", "r²SCAN+U can choose the wrong magnetic order, or give one to a crystal that really has none."], "caution": "Some of these results are doubtful; see the notes after them.", "structure": {"cell": {"a": 6.668, "b": 6.849, "c": 19.124, "beta": 99.29}, "sites": [["Sr", "4e", 0.1615, 0.0402, 0.2685], ["Sr", "4e", 0.185, 0.1423, 0.5724], ["Mn", "4e", 0.4592, 0.6315, 0.6235], ["P", "4e", 0.0569, 0.1374, 0.908], ["P", "4e", 0.3212, 0.6898, 0.4566], ["P", "4e", 0.3236, 0.5406, 0.2288], ["O", "4e", 0.0056, 0.1867, 0.449], ["O", "4e", 0.1297, 0.5209, 0.6246], ["O", "4e", 0.1876, 0.5012, 0.4687], ["O", "4e", 0.191, 0.6928, 0.255], ["O", "4e", 0.191, 0.6616, 0.9142], ["O", "4e", 0.1942, 0.1366, 0.7025], ["O", "4e", 0.2033, 0.1799, 0.8566], ["O", "4e", 0.4113, 0.7401, 0.0317], ["O", "4e", 0.4233, 0.6119, 0.1638], ["O", "4e", 0.4896, 0.5158, 0.7156], ["O", "4e", 0.4982, 0.6198, 0.4194]], "relaxed_in": "r²SCAN+U (U = 1.7 eV on Mn)", "starting_structure": "a measured one from the Crystallography Open Database"}, "values": {"refractive_index_at_long_wavelengths": 1.71, "electronic_permittivity": 2.92, "refractive_index_at_589_nm": 1.74, "refractive_index_at_589_nm_by_polarisation": {"at 3° from a": 1.68, "along b": 1.74, "nearly perpendicular to the ab plane": 1.79}, "birefringence_at_long_wavelengths": 0.09, "birefringence_at_589_nm": 0.114, "abbe_number": 30, "onset_of_direct_absorption_at_1_per_μm_eV": 3.5, "onset_above_band_gap_eV": 0.52, "onset_of_direct_absorption_at_10_per_μm_eV": 4.24, "direct_absorption_at_589_nm_per_μm": 0, "efficiency_of_an_ideal_solar_cell_0.5_μm_thick_by_direct_absorption_percent": 1.8}, "ground_state": {"method": "r²SCAN+U", "program": "dft", "energy_above_hull_meV_per_atom": 0, "magnetic_order": "ferromagnetic", "kind_of_order_is_decided_in_this_method": false}, "notes_on_the_results": {"notes": ["Every transition is moved up by 1.52 eV, which makes the least direct gap 3.02 eV, as in HSE06. The band gap in HSE06 is 2.98 eV, and without phonons nothing is absorbed between the two.", "The transition across r²SCAN+U's least direct gap, at the zone-boundary point k = (0.5, 0, 0), is forbidden or nearly so: its Kane energy 2|p|²/m is under 0.01 eV. No transition at that point up to 3.0 eV higher has a mean Kane energy of 1 eV.", "Direct absorption that is under 1 per μm, but can still matter in a thick piece, begins at the least direct gap of 3.02 eV.", "Some polarisation reaches 1 per μm at 3.29 eV, and at 4.02 eV all of them do, a spread of 0.72 eV. The first polarisation lies perpendicular to the ab plane and the last perpendicular to the bc plane, 83° apart.", "Up to 10 eV, the mean ε₂, smoothed, has peaks of 0.91 at 4.7 eV, 0.75 at 6.6 eV, 0.80 at 7.6 eV and 0.79 at 8.2 eV.", "Sunlight (AM1.5G) offers 2.0 mA/cm² above the band gap of 2.98 eV, of which a film 500 nm thick on a mirror, with no reflection at its front, absorbs 0.8. With only the radiative loss of a perfect absorber with that gap, a film's efficiency would be 1.8%. That is as uncertain as the absorption near the edge.", "The shift exceeds the gap that it corrects, so the strength of the absorption near the edge is uncertain. Where that absorption is strong, the index is uncertain too, even at long wavelengths. In a magnet one shift for all transitions is crude, and those within an ion's own shell, which colour many such crystals, are missing.", "The remaining notes are on the crystal's structure and ground state.", "The magnetic order is undecided, since the lowest states are too close to rank with confidence.", "The gap depends on the order: in r²SCAN+U and on the same k-points, another state, with opposed spins and no net moment, has a gap that is 0.26 eV wider."]}, "run_times": {"this_property": ["HSE06 single point with band energies (68 atoms, 9 k-points, bands at 7 k-points, spin-polarised): 2.2 min on 32 vCPUs (AMD EPYC).", "r²SCAN+U single point with independent-particle optics, 2 runs (68 atoms, 48 k-points, spin-polarised): 4.9 min (1 k-point for the optics, 153 empty bands) and 1.7 h (250 empty bands) on 16 vCPUs (AMD EPYC).", "Together these used 30 vCPU-hours."]}}